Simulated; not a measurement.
{"formula": "InBi3", "space_group": "C222", "property": "Bader charges", "method": {"name": "r²SCAN+rVV10, with Bader's analysis of the density", "program": "our DFT code", "known_error": "In our tests on over 100 crystals, our DFT code's and VASP's mean charges of an element differed by 0.01 e in the median, and by about 0.3 e at most, in perchlorates, where our DFT code's match a calculation with all the electrons."}, "notes": ["Sites are numbered by element in the order of the structure's list, and are given only where an element's atoms differ by 0.05 e or more.", "A Bader charge is not an oxidation state: in a salt it's usually smaller, and in an alloy it also counts how the atoms share the space.", "Our own script averages the atoms' charges, and gives any maximum of the density on a bond between two like atoms of a non-metal or metalloid to those atoms.", "Electrons between the atoms, as in an electride, count as an atom's unless the density has a maximum there.", "The values leave out spin–orbit coupling."], "structure": {"cell": {"a": 3.298, "b": 8.706, "c": 8.69}, "sites": [["In", "2a", 0, 0, 0], ["Bi", "2c", 0.5, 0, 0.5], ["Bi", "4k", 0.25, 0.25, 0.2387]], "relaxed_in": "r²SCAN+rVV10", "starting_structure": "a calculated one from the Alexandria database"}, "values": {"mean_charges_e": {"In": 0.19, "Bi": -0.06}, "charges_of_unlike_sites_e": {"Bi1": 0.08, "Bi2": -0.13}, "mean_basin_volumes_Å3": {"In": 26.6, "Bi": 32.7}}, "ground_state": {"method": "r²SCAN+rVV10", "program": "our DFT code", "energy_above_hull_meV_per_atom": 68, "magnetic_order": "none"}, "run_times": {"this_property": ["Our DFT code, r²SCAN+rVV10 single point with Bader charges (4 atoms, 1,600 k-points): 6 s on 16 vCPUs (AMD EPYC)."]}}